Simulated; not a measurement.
{"formula": "KHg5Cl11", "space_group": "C2/m", "property": "electric field gradients and quadrupole couplings", "method": {"name": "r²SCAN+rVV10", "program": "dft", "known_error": "These runs use's own PAW data, which differ from the ground state's."}, "notes": ["The gradients are for atoms at rest. Vzz is the tensor's principal value of largest size. A coupling is the size of eQVzz/h, for the isotope's tabulated quadrupole moment Q (Stone, IAEA, INDC(NDS)-0833, 2021). A site's number counts its element's sites in the structure's order.", "Spin–orbit coupling is left out, which can move the gradients at and beside Hg. In our tests it moved some heavy elements' by next to nothing, and Bi's in Bi₂Se₃ by over half.", "The remaining notes are on the crystal's structure and ground state.", "The gap of a halide in r²SCAN+rVV10 is typically 25 to 35% too narrow, by our tests."], "values": {"sites": {"K": {"Vzz_1e21_V_per_m2": -1.29, "asymmetry": 0.54, "isotope": "39K", "quadrupole_coupling_size_MHz": 1.88, "highest_NQR_line_MHz": 0.987}, "Hg1": {"Vzz_1e21_V_per_m2": -55.5, "asymmetry": 0.26, "Vzz_axis": "towards a neighbouring Cl", "isotope": "201Hg", "quadrupole_coupling_size_MHz": 519, "highest_NQR_line_MHz": 263}, "Hg2": {"Vzz_1e21_V_per_m2": -50.6, "asymmetry": 0.15, "Vzz_axis": "towards a neighbouring Cl", "isotope": "201Hg", "quadrupole_coupling_size_MHz": 474, "highest_NQR_line_MHz": 238}, "Cl1": {"Vzz_1e21_V_per_m2": -4.34, "asymmetry": 0.19, "isotope": "35Cl", "quadrupole_coupling_size_MHz": 8.56, "highest_NQR_line_MHz": 4.31}, "Cl2": {"Vzz_1e21_V_per_m2": 22.5, "asymmetry": 0.08, "isotope": "35Cl", "quadrupole_coupling_size_MHz": 44.4, "highest_NQR_line_MHz": 22.3}, "Cl3": {"Vzz_1e21_V_per_m2": 20.0, "asymmetry": 0.29, "isotope": "35Cl", "quadrupole_coupling_size_MHz": 39.4, "highest_NQR_line_MHz": 20.0}, "Cl4": {"Vzz_1e21_V_per_m2": 21.3, "asymmetry": 0.12, "isotope": "35Cl", "quadrupole_coupling_size_MHz": 42.0, "highest_NQR_line_MHz": 21.0}}}, "structure": {"cell": {"a": 11.513, "b": 13.869, "c": 6.423, "beta": 117.82}, "sites": [["K", "2a", 0, 0, 0], ["Hg", "2b", 0, 0.5, 0], ["Hg", "8j", 0.1854, 0.1703, 0.6872], ["Cl", "2c", 0, 0, 0.5], ["Cl", "4i", 0.3494, 0, 0.6031], ["Cl", "8j", 0.0764, 0.2216, 0.2938], ["Cl", "8j", 0.2079, 0.3771, 0.9185]], "relaxed_in": "r²SCAN+rVV10", "starting_structure": "a calculated one from the Materials Project"}, "ground_state": {"method": "r²SCAN+rVV10", "program": "dft", "energy_above_hull_meV_per_atom": 0, "magnetic_order": "none"}, "notes_on_the_results": {"notes": ["We haven't compared a gradient at Hg1 and Hg2 with measurement, so the known error doesn't cover it."]}, "run_times": {"this_property": ["r²SCAN+rVV10 single point with electric field gradients (17 atoms, 90 k-points): 28 s on 4 vCPUs (Intel Xeon)."]}}